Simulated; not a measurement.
{"reaction": "ZnMe(acac) → ZnMe + acac", "what": "Loss of acac from (acetylacetonato)(methyl)zinc as a radical, in the gas", "ligands": {"Me": "methyl", "acac": "acetylacetonato"}, "about": "Each species is calculated as one uncharged molecule in vacuum, in its lowest form found, whatever its form in a real solid, liquid or vapour. Molecules are chosen to fill series, and some have never been made.", "series": ["Loss of X from ZnMeX as a radical, in the gas", "Loss of acac from Zn(acac)Z as a radical, in the gas"], "method": {"program": "The DFT code, in Gaussian basis sets, with all electrons and scalar relativity (X2C).", "structures": "Shapes, conformers and spins were searched with the learned potential OrbMol-v2. The lowest few of each spin were then relaxed in PBE0-D3(BJ), which also gave the harmonic vibrations. That used x2c-TZVPPall on C and H, and the energies' basis on other atoms.", "energies": "Single points on those structures, each with a search for lower electronic states, in x2c-TZVPPall (quadruple zeta from K on) with added diffuse functions, and with no counterpoise correction. Open shells are unrestricted, and so is a singlet where that lowers it. Each species has the spin that is lowest in ωB97M-V, which is the main method. ωB97M(2) is a double hybrid.", "CCSD(T)": "On restricted Hartree–Fock orbitals, in x2c-TZVPPall, plus MP2's change on going to x2c-QZVPPall with added diffuse functions. Hf to Hg instead have cc-pwCVTZ-PP and cc-pwCVQZ-PP, with core potentials. The valence is correlated, with any shells just under it, and the rest is frozen. It isn't extrapolated to a complete basis.", "thermal_terms": "An ideal gas at 1 bar, of rigid rotors with PBE0-D3(BJ)'s unscaled harmonic vibrations. The entropy of modes under about 100 cm⁻¹ is damped by Grimme's formula. Only one conformer counts, so entropies and free energies of floppy molecules are rough. All the methods share these terms, and the spin–orbit shift.", "charges_and_bond_orders": "Intrinsic charges and spin populations come from the DFT code's own form of intrinsic atomic orbitals, and bond orders are Wiberg–Mayer indices in similar orbitals.", "spin_orbit_coupling": "Only degenerate radicals' first-order lowering is counted, from their PBE0 orbitals, or for a free atom from the DFT code's built-in PBE atom."}, "check_against_measurements": "This reaction counts as unchecked, as the check had too few cases like it. On 36 measured main-group bond enthalpies (nearly all to H, halogens or alkyls, and none of them to Ga or In), ωB97M-V is off by a mean of 10 kJ/mol (3.1%), and passes the marks that were set beforehand.", "check_of_the_search": "Of 139 random reactions that were searched again, with 2.5 times the effort and other random starts, 0 of 263 species and 2 of 32 saddles came out over 4 kJ/mol lower. The largest fall in a barrier was 41 kJ/mol (13%). The reaction enthalpies moved by a mean of 0.1 kJ/mol (0.04%). That leaves out 1 whose repeat hadn't ended.", "products_less_reactants": {"enthalpy_at_298_K_kJ_per_mol": {"ωB97M-V": 407.5, "PBE0-D3(BJ)": 396.5, "r²SCAN-D4": 400.1, "ωB97M(2)": 416.0, "CCSD(T)": 423.6}, "agreement": "The 5 values agree on its sign. They span 27 kJ/mol, or 7% of ωB97M-V's.", "its_parts_kJ_per_mol": {"ωB97M-V electronic energy": 419.8, "spin–orbit shift": 0.0, "PBE0-D3(BJ) zero-point energy": -13.6, "heating to 298 K": 1.2}, "PBE0-D3(BJ)_entropy_at_298_K_J_per_mol_K": 176, "ωB97M-V_Gibbs_energy_at_1_bar_kJ_per_mol": {"298 K": 355, "500 K": 317, "700 K": 280}, "D3(BJ)_dispersion's_part_of_PBE0's_value_kJ_per_mol": 8.0}, "the_broken_bond_in_PBE0-D3(BJ)": {"ligand": "acac", "binds": "by 2 of its 2 possible donor atoms", "distances_Å": {"Zn–O": [1.946, 1.946]}, "sum_of_those_bonds'_orders": 0.37, "ligand's_intrinsic_charge_e": -0.78, "ligand's_Bader_charge_e": -0.7, "electronic_energy_to_part_the_unrelaxed_fragments_kJ_per_mol": 469, "their_relaxation_afterwards_kJ_per_mol": {"the rest": -3, "the ligand": -58}}, "ceilings_on_the_rate": {"method": "A rough ceiling, as no path was searched: the equilibrium constant, times the rate at which the two products would rejoin if every collision of hard spheres 5 Å across did so, and at most kT/h. A barrier to rejoining, a change of spin or the need to line up makes the real rate lower, perhaps by powers of ten. It's the forward rate alone, in the high-pressure limit, so a small molecule at a reactor's pressure can be far slower, and a surface far faster. The rates aren't checked against measurements, and an error of 10 kJ/mol changes one 8-fold at 300 °C. The methods share their entropies, whose error can be tenfold too, and isn't in the spread.", "200 °C": {"log10_of_the_rate_per_s": {"ωB97M-V": -25.8, "PBE0-D3(BJ)": -24.6, "r²SCAN-D4": -25.0, "ωB97M(2)": -26.8, "CCSD(T)": -27.6}, "spread_across_methods_in_powers_of_ten": 3.0, "in_ωB97M-V": {"set_by": "the products' parting", "ΔH_kJ_per_mol": 406, "log10_of_the_prefactor_of_exp(−ΔH/RT)_per_s": 19.0}}, "300 °C": {"log10_of_the_rate_per_s": {"ωB97M-V": -17.9, "PBE0-D3(BJ)": -16.9, "r²SCAN-D4": -17.3, "ωB97M(2)": -18.7, "CCSD(T)": -19.4}, "spread_across_methods_in_powers_of_ten": 2.5, "in_ωB97M-V": {"set_by": "the products' parting", "ΔH_kJ_per_mol": 405, "log10_of_the_prefactor_of_exp(−ΔH/RT)_per_s": 19.0}}, "400 °C": {"log10_of_the_rate_per_s": {"ωB97M-V": -12.4, "PBE0-D3(BJ)": -11.6, "r²SCAN-D4": -11.9, "ωB97M(2)": -13.1, "CCSD(T)": -13.7}, "spread_across_methods_in_powers_of_ten": 2.1, "in_ωB97M-V": {"set_by": "the products' parting", "ΔH_kJ_per_mol": 404, "log10_of_the_prefactor_of_exp(−ΔH/RT)_per_s": 19.0}}}, "species": [{"species": "ZnMe(acac)", "name": "(acetylacetonato)(methyl)zinc", "formula": "C6H10O2Zn", "spin": "singlet", "starts_relaxed": {"by the learned potential": 24, "by DFT, until clearly higher": 1}, "in_PBE0-D3(BJ)": {"bonds_to_the_centre": [{"ligand": "Me", "count": 1, "distances_Å": {"Zn–C": 1.929}, "bond_order": 0.66, "relaxed_force_constant_N_per_m": 228, "ligand's_intrinsic_charge_e": -0.56}, {"ligand": "acac", "count": 1, "binds": "by 2 of its 2 possible donor atoms", "distances_Å": {"Zn–O": [1.946, 1.946]}, "sum_of_those_bonds'_orders": 0.37, "ligand's_intrinsic_charge_e": -0.78}], "angles_degrees": {"C–Zn–O": [133], "O–Zn–O": [93]}, "centre's_charge_e": {"intrinsic": 1.35, "Bader": 1.08}, "dipole_moment_D": 3.01, "highest_filled_level_eV": -6.94, "orbital_gap_eV": 5.56, "zero_point_energy_kJ_per_mol": 388.9, "entropy_at_298_K_J_per_mol_K": 451, "strongest_harmonic_infrared_bands_[cm⁻¹,km/mol]": [[1443, 247], [1474, 73], [1500, 128], [1579, 504], [1654, 570]], "atoms_Å": "Zn 0.000 0.000 0.000; C 0.440 1.577 -1.020; H -0.411 2.257 -1.083; H 1.267 2.117 -0.553; H 0.747 1.315 -2.034; C -2.683 -1.575 2.862; C -1.538 -1.512 1.898; O -1.387 -0.402 1.304; C -0.733 -2.642 1.720; C 0.363 -2.719 0.856; C 1.137 -3.999 0.768; O 0.781 -1.779 0.114; H -3.609 -1.347 2.329; H -2.553 -0.800 3.620; H -2.772 -2.545 3.346; H -0.978 -3.523 2.294; H 1.126 -4.350 -0.266; H 0.740 -4.774 1.419; H 2.179 -3.803 1.027"}}, {"species": "ZnMe", "name": "methylzinc", "formula": "CH3Zn", "spin": "doublet", "⟨S²⟩_in_ωB97M-V": 0.756, "starts_relaxed": {"by the learned potential": 16, "by DFT, until clearly higher": 3}, "in_PBE0-D3(BJ)": {"bonds_to_the_centre": [{"ligand": "Me", "count": 1, "distances_Å": {"Zn–C": 2.005}, "bond_order": 0.64, "relaxed_force_constant_N_per_m": 138, "ligand's_intrinsic_charge_e": -0.57}], "centre's_charge_e": {"intrinsic": 0.57, "Bader": 0.32}, "centre's_intrinsic_spin_population": 0.57, "dipole_moment_D": 0.25, "highest_filled_level_eV": -5.12, "orbital_gap_eV": 2.98, "zero_point_energy_kJ_per_mol": 89.6, "entropy_at_298_K_J_per_mol_K": 254, "strongest_harmonic_infrared_bands_[cm⁻¹,km/mol]": [[452, 9], [1099, 5], [1432, 8], [3048, 14], [3156, 14]], "atoms_Å": "Zn 0.000 0.000 0.000; C -0.576 1.167 -1.526; H -1.552 1.592 -1.293; H -0.636 0.559 -2.429; H 0.159 1.962 -1.656"}}, {"species": "acac", "name": "the neutral radical of the acetylacetonato ligand", "formula": "C5H7O2", "smiles": "CC(=O)C=C(C)[O]", "spin": "doublet", "⟨S²⟩_in_ωB97M-V": 0.77}], "run_times": ["search over shapes, conformers and spins, with the learned potential OrbMol-v2, 3 runs (5 to 19 atoms): 18 to 55 s each on 4 vCPUs (AMD EPYC).", "PBE0-D3(BJ) relaxations and vibrations, in the DFT code (19 atoms): 190 s on 8 vCPUs (AMD EPYC).", "single points in four functionals, with PBE0's charges and bond orders, in the DFT code (19 atoms): 153 s on 8 vCPUs (AMD EPYC).", "PBE0-D3(BJ) relaxations and vibrations, in the DFT code, 2 runs (5 to 14 atoms): 45 to 62 s each on 4 vCPUs (AMD EPYC).", "single points in four functionals, with PBE0's charges and bond orders, in the DFT code, 2 runs (5 to 14 atoms): 32 to 60 s each on 4 vCPUs (AMD EPYC).", "CCSD(T) in a triple-zeta basis, and MP2 in a quadruple-zeta one, in the DFT code, 2 runs (14 to 19 atoms): 330 to 835 s each on 16 vCPUs (AMD EPYC).", "CCSD(T) in a triple-zeta basis, and MP2 in a quadruple-zeta one, in the DFT code (5 atoms): 20 s on 4 vCPUs (AMD EPYC).", "PBE0-D3(BJ) single points of the two unrelaxed fragments, in the DFT code (14 atoms): 21 s on 4 vCPUs (AMD EPYC)."]}